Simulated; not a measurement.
{"formula": "Rb2PtI2Br4", "space_group": "I4/mmm", "property": "electric field gradients and quadrupole couplings", "method": {"name": "r²SCAN+rVV10", "program": "dft", "known_error": "In our tests on 74 crystals, 83 quadrupole couplings of various elements lay typically 10% from the measured ones, and within 25% four times in five, though small ones can be far off."}, "notes": ["The gradients are for atoms at rest. Vzz is the tensor's principal value of largest size. A coupling is the size of eQVzz/h, for the isotope's tabulated quadrupole moment Q (Stone, IAEA, INDC(NDS)-0833, 2021).", "Spin–orbit coupling is left out, which can move the gradients at and beside Pt and I. In our tests it moved some heavy elements' by next to nothing, and Bi's in Bi₂Se₃ by over half.", "The remaining notes are on the crystal's structure and ground state.", "With spin–orbit coupling a gap in r²SCAN+rVV10 is usually too narrow, so it needn't be nearer the real one than the gap without."], "caution": "The crystal's structure or ground state is in some doubt; see the notes after the results.", "values": {"sites": {"Rb": {"Vzz_1e21_V_per_m2": 0.53, "asymmetry": 0.0, "isotope": "87Rb", "quadrupole_coupling_size_MHz": 1.72, "highest_NQR_line_MHz": 0.861}, "Pt": {"Vzz_1e21_V_per_m2": null}, "I": {"Vzz_1e21_V_per_m2": 81.5, "asymmetry": 0.0, "isotope": "127I", "quadrupole_coupling_size_MHz": 1356, "highest_NQR_line_MHz": 407}, "Br": {"Vzz_1e21_V_per_m2": 55.5, "asymmetry": 0.04, "Vzz_axis": "at right angles to c (towards a neighbouring Pt)", "isotope": "79Br", "quadrupole_coupling_size_MHz": 414, "highest_NQR_line_MHz": 207}}}, "structure": {"cell": {"a": 7.596, "c": 10.505}, "sites": [["Rb", "4d", 0, 0.5, 0.25], ["Pt", "2a", 0, 0, 0], ["I", "4e", 0, 0, 0.2546], ["Br", "8h", 0.2317, 0.2317, 0]], "relaxed_in": "r²SCAN+rVV10", "starting_structure": "a calculated one from the Alexandria database"}, "ground_state": {"method": "r²SCAN+rVV10", "program": "dft", "energy_above_hull_meV_per_atom": 9, "magnetic_order": "none"}, "notes_on_the_results": {"notes": ["In 10²¹ V/m², Vzz comes out as −1.89 (asymmetry 0.00) at Pt. That isn't given as a value, since it's what is left of large parts that cancel, on which our codes have disagreed.", "Among the atoms of Br, Vzz lies along 2 different directions.", "By Löwdin's projections, Br's p orbital along the axis of Vzz holds 1.49 electrons, and the two across it 1.96 each on average. These counts move charge from anions to cations, so they compare only between sites with like neighbours, and to about 0.03 electron. In our tests such counts followed large changes of a gradient, but not always those of about 10%.", "The remaining notes are on the crystal's structure and ground state.", "In our tests on compounds of Rh, Ir, Pd, Pt or Au with oxygen or a halogen, so narrow a gap in r²SCAN+rVV10 was typically 45 to 65% narrower than HSE06's, which may itself be too wide."]}, "run_times": {"this_property": ["r²SCAN+rVV10 single point with electric field gradients (9 atoms, 5×5×5 k-mesh): 14 s on 4 vCPUs (Intel Xeon).", "r²SCAN+rVV10 single point (9 atoms, 5×5×5 k-mesh): 20 s on 4 vCPUs (Intel Xeon).", "Together these used 2.3 vCPU-minutes."]}}